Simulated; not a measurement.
{"film": "amorphous In–Ga–Zn oxide (In:Ga:Zn = 2:1:3)", "defect": "one added H", "series": "Added H atoms in amorphous In–Ga–Zn oxide (In:Ga:Zn = 2:1:3), from site to site", "method": "Plane-wave PAW DFT in our DFT code, at the one k-point (¼, ¼, ¼) and at the film's own fixed lattice. r²SCAN found the structures, with the middle of a smooth cutoff at 330 eV in the searches and then at 540 eV. HSE06, DD-PBE0 and HISS are single points at those structures, at 510 eV. DD-PBE0 has 1/ε∞ = 0.26 of exact exchange, by the film's calculated ε∞, and HISS is a double range-separated hybrid. An even number of electrons was relaxed without spin, and then tested for a lower magnetic state in r²SCAN, but in the hybrids only at saddles with a narrow gap. \"HSE06, relaxed\" is no single point, but has each structure converged again in HSE06. At each charge DFT relaxed starting structures about the site, and for a full shell that stayed there a learned potential proposed more. The lowest form at the site was taken, which needn't be the lowest in the cell. Where hops were searched, it then settled, step by step, into any lower minimum that it reaches with its electrons kept, either over less than 0.2 eV or, if that minimum is no hop away, by a way no higher than its lowest hop. Values are for the settled form unless they say otherwise. H was searched throughout one sphere, of radius 3.5 Å about an O, so its forms lie at different places. At +1 it's a hydroxyl. At −1 it was searched as H⁻ on metal, and separately as a hydroxyl beside two electrons that metals trap within 4.2 Å of the H, and a level takes the lower of those in each method unless it says otherwise. That second search mostly began by drawing two metals together as the O between them made way. It had no learned potential, hops or settling, so how fast its form arises is unknown, and charge 0 wasn't started from it. A formation energy has the Fermi level at the conduction edge, counts O from ½O₂ and H from ½H₂ at rest, and has Kumagai and Oba's correction for a charge's images. A level (q/q′) is the Fermi level at which those charges tie. Levels are counted from the same method's conduction edge in the perfect cell, with its atoms at rest, so a negative one is in the gap and a positive one in the band. That edge is at Γ, from a 2×2×2 mesh. Electrons that spread over more than a quarter of the atoms are the band's, and give no value. Atoms' shares and charges, lengths and harmonic wavenumbers are r²SCAN's. A free energy adds the ideal gas and three modes for each atom that comes or goes, and no other change in the film's vibrations or edges. To see whether the glass itself had relaxed, each full shell's form was undone, with any missing O put back in the best of up to 25 holes. A form one hop away wasn't, and may include such a gain. It's the end of one of the lowest few hops, and others may end lower. In, Ga and Zn count as bonded to O within 2.65, 2.35 and 2.5 Å, and to H within 2.45, 2.2 and 2.25. A bond to O is broken or made if it passes that by 0.15 Å on both sides. Coordinates are in Å from the O, the vacant site, the H or the middle of two H.", "film's_making": "The film is modelled by 7 cubic, periodic and stoichiometric cells of 162 atoms, with no surface and no hydrogen of their own. A learned potential cooled each from a melt, at 10 K/ps from 1,900 to 700 K, at no pressure. 3 more of this film's cells were dropped for beginning to crystallise. r²SCAN relaxed the cells to zero pressure, though a cube keeps a shear stress of about 1 GPa, and aged them: it put a vacancy (neutral, and +2) or a proton at each O, or a hydride beside each metal atom, relaxed, undid that and relaxed again, and kept any form that was over 0.04 eV lower with no O–O or metal–metal bond. A wider search can still find lower ones. A sputtered or ALD film isn't made so, and its structure may differ.", "known_errors": "At 34 sites r²SCAN's search was repeated with twice the effort and another seed. Of their 60 forms, 49 kept their energy within 0.05 eV. Seven came out lower, by up to 0.4 eV (about 30% of r²SCAN's gap), and four higher, by up to 0.75. Forms in five compositions were relaxed again in cells eight times as large, in r²SCAN at the lower cutoff and with no new search. Some bare vacancies then gave their electrons to the band, and fell by 0.4 to 1.5 eV (30% of r²SCAN's gap or more), so the small cell can hold forms that a film wouldn't. They were all three neutral ones whose filled level lay within 0.3 eV of the conduction edge, three of 13 from there to 0.7, and seven of nine at +1 within 0.6, but none of 13 deeper forms. With electrons kept at the defect, 39 levels moved by 0.05 eV (root mean square; 4% of that gap), and 81 formation energies by 0.06, but 20 others, in which more than five atoms move over 0.5 Å, by 0.18 (15%). At the same structures, 16 r²SCAN levels differed in VASP by 0.04 eV, and 40 formation energies by 0.07 (root mean squares; 3 and 5% of the gap). From each method's conduction edge, 29 levels lay on average 0.57 eV higher in r²SCAN than in the RPA with G₀W₀'s edge, and 0.40 higher in HSE06 (19 and 14% of G₀W₀'s gap). DD-PBE0's and HISS's differed from the RPA's by 2 and 5% of it (root mean squares), though their gaps are 17% wider. Those tests were made before the hydroxyl was searched at −1. With about twice the starts its energy stayed within 0.05 eV at 17 of 24 sites, fell at six, by up to 0.3 eV (about 25% of r²SCAN's gap), and rose at one, by 0.4. A site then also starts from the whole cell's other minima, which lowered about one in eight, by a median of 0.3 eV and up to 1.2. Others may be missed by as much. In cells eight times as large, 20 forms with two electrons trapped beside one H were relaxed again too. Five of the nine whose filled level lay over r²SCAN's conduction edge or within 0.3 eV of it gave them to the band, but none of 11 deeper ones. With their electrons kept, their levels moved by 0.05 eV (root mean square; 3% of r²SCAN's gap). With the hydroxyl, 13 r²SCAN levels differed in VASP by 0.02 eV (2% of the gap), and 11 lay on average 0.57 eV over the RPA's, HSE06's 0.36 over, DD-PBE0's 0.04 under and HISS's 0.06 over (19, 12, 1 and 2% of G₀W₀'s gap). The correction for images puts its whole charge at the H, which by a model of two point charges lowers its level by about 0.02 eV.", "lab_check": "We found no measured thermodynamic level or formation energy of this defect in an amorphous film, so those and their trends with composition are unchecked. r²SCAN and HSE06 make H a shallow donor in crystalline ZnO, In₂O₃ and β-Ga₂O₃, as H or muonium is observed to be, while DD-PBE0 and HISS put its (+1/−1) level 0.3 eV under β-Ga₂O₃'s conduction edge. In dense amorphous InGaZnO₄ each method makes the lowest H⁺ stabler than the lowest H⁻ up to the conduction edge, in all eight cells, and in HSE06 no neutral atom was stable at any of 58 sites, as measured carriers and muons imply. A hydroxyl beside two trapped electrons, which was searched after that check, is stabler than the cell's lowest H⁺ at the edge in one of them in DD-PBE0 and HISS, and in none in r²SCAN or HSE06. With no bar set, H⁻'s filled level there (at the 50 or so sites where it stood out from the valence band) was on average 27% shallower in HSE06 than a measured state that grows with H but may be OH's, and 3 to 6% deeper in HISS and DD-PBE0. Five of hydrogen's harmonic wavenumbers in crystalline ZnO and In₂O₃ were 5.3% from measured ones in r²SCAN (root mean square, with the stretches' anharmonicity taken out), which just misses our bar of 5%. HSE06's gap of amorphous InGaZnO₄ is 21% under measured ones, and DD-PBE0's and HISS's are 8 to 9% over.", "cell": {"atoms": "In24 Ga12 Zn36 O90", "side_Å": 12.76, "film's_density_g/cm³": 6.06}, "site": "cell 7, site 115, an O that was chosen at random, apart from its cell's others", "cell's_gap_eV": {"r²SCAN": 1.11, "HSE06": 2.24, "DD-PBE0": 3.03, "HISS": 3.15, "HSE06, relaxed": 2.29}, "calculated_static_permittivity_in_the_correction": 14.4, "charges": [{"charge": "+1", "starting_structures": "55, of which 16 went to another place or bonding", "hydrogen_is": "a hydroxyl", "hydrogen": [{"nearest_O_Å": 0.971, "next_O_Å": 2.03, "between_those_O_Å": 2.67, "nearest_O's_metals": "Zn at 2.01 Å (5 O), Zn at 2.01 Å (4 O), Zn at 2.02 Å (4 O)", "Bader_charge_e": 0.58}], "from_the_chosen_site_Å": 3.84, "film's_change": {"furthest_move": "Zn by 1.25 Å", "move_over_0.5_Å": "1 Zn", "bonds_broken": "2 Zn–O", "bonds_made": "2 Zn–O"}, "atoms_within_3.5_Å_xyz": "H 0.00 0.00 0.00; O 0.51 -0.05 0.83; O 0.25 -1.37 -1.48; Zn 1.26 -1.81 0.21; O -2.16 0.49 0.47; Zn -1.47 1.58 -0.94; Zn -0.93 -0.14 2.22; Zn 1.88 1.44 0.79; O -0.09 1.51 -2.33; O 2.82 1.20 -0.88; Zn -2.94 -1.14 -0.52; O 0.62 2.83 1.34; In -0.34 -0.49 -3.24; Zn 1.86 1.40 -2.56; O 2.92 -1.51 1.15", "H's_wavenumbers_cm⁻¹": [3625, 882, 784], "formation_energy_eV": {"r²SCAN": -0.8, "HSE06": -0.6, "DD-PBE0": -0.26, "HISS": -0.22, "HSE06, relaxed": -0.57}, "of_which_the_images'_correction_in_r²SCAN_eV": 0.1, "a_lower_form_one_hop_away": {"hop": "the proton moves to another O", "barrier_in_r²SCAN_eV": 0.64, "formation_energy_eV": {"r²SCAN": -1.0, "HSE06": -0.86, "DD-PBE0": -0.52, "HISS": -0.58, "HSE06, relaxed": -0.82}}, "to_add_for_a_free_energy_eV": {"for its H, against 0.05 bar of H₂": {"250 °C": 0.57}}}, {"charge": "0", "searched_without": "any start from the hydroxyl beside trapped electrons, which with one electron may be a form too, and the lowest", "starting_structures": "2, of which 2 gave electrons to the conduction band", "no_form": "r²SCAN found none here, and the hybrids weren't tried."}, {"charge": "−1", "searched_as": "H⁻ on metal", "starting_structures": "45, of which 12 gave electrons to the conduction band and 4 went to another place or bonding", "hydrogen_is": "H on metal", "hydrogen": [{"nearest_O_Å": 2.401, "its_metals": "In at 1.86 Å (5 O)", "Bader_charge_e": -0.46}], "from_the_chosen_site_Å": 2.15, "film's_change": {"furthest_move": "O by 0.26 Å"}, "atoms_within_3.5_Å_xyz": "H 0.00 0.00 0.00; In -0.18 -1.44 1.16; O 0.01 -1.17 -2.10; In 1.91 -1.05 -1.24; In -1.17 1.71 1.42; O 0.24 0.47 2.48; Zn 1.89 0.85 1.48; O 2.02 -1.33 0.94; Ga 1.19 2.19 -1.07; O -2.21 -1.41 0.78; O 0.59 2.61 0.61; O -2.37 1.37 -0.24; O 2.49 0.97 -0.75; In -2.70 -0.57 -1.00; O -0.16 2.11 -2.33", "H's_wavenumbers_cm⁻¹": [1341, 802, 736], "highest_filled_Kohn–Sham_level_with_over_8%_on_H,_where_near_or_over_the_valence_edge_eV": {"r²SCAN": -0.83, "HSE06": -1.71, "DD-PBE0": -2.48, "HISS": -2.46, "HSE06, relaxed": -1.76}, "formation_energy_eV": {"r²SCAN": 1.37, "HSE06": 1.17, "DD-PBE0": 0.82, "HISS": 0.82, "HSE06, relaxed": 1.14}, "of_which_the_images'_correction_in_r²SCAN_eV": 0.11, "a_lower_form_one_hop_away": {"hop": "from H on metal to a hydroxyl", "barrier_in_r²SCAN_eV": 0.72, "formation_energy_eV": {"r²SCAN": 1.05, "HSE06": 0.82, "DD-PBE0": 0.49, "HISS": 0.61, "HSE06, relaxed": 0.8}}, "to_add_for_a_free_energy_eV": {"for its H, against 0.05 bar of H₂": {"100 °C": 0.29, "250 °C": 0.41}}}, {"charge": "−1", "searched_as": "a hydroxyl beside two trapped electrons", "starting_structures": "102, of which 53 gave electrons to the conduction band, 12 went to another place or bonding and 2 trapped their charge elsewhere in the film. The structure given was relaxed from a minimum of another search in this cell", "hydrogen_is": "a hydroxyl", "hydrogen": [{"nearest_O_Å": 0.971, "next_O_Å": 2.24, "between_those_O_Å": 2.96, "nearest_O's_metals": "In at 2.22 Å (5 O), In at 2.33 Å (6 O), In at 2.45 Å (4 O)", "Bader_charge_e": 0.55}], "trapped_electrons": {"of_the_highest_filled_level": "In with 4 O has 16% (and gains 0.60 e), In with 4 O has 14% (and gains 0.46 e)", "closest_of_those_metals": "In–In at 2.71 Å, against 3.52 in the perfect film"}, "from_the_chosen_site_Å": 3.28, "film's_change": {"furthest_move": "O by 2.03 Å", "move_over_0.5_Å": "3 O, 2 In and 1 Ga", "bonds_broken": "3 In–O and 2 Zn–O", "bonds_made": "4 In–O, 1 Ga–O and 1 Zn–O"}, "atoms_within_3.5_Å_xyz": "H 0.00 0.00 0.00; O 0.38 0.88 0.14; O 0.89 -2.03 0.34; Ga -0.31 -1.99 -1.18; O 0.52 -0.75 -2.28; O -1.93 -1.41 -0.58; In 2.17 -0.22 1.15; In -1.73 1.14 1.36; In 0.49 1.43 -2.01; O -1.51 1.36 -2.61; O 1.26 -0.22 3.07; O 3.18 -0.64 -0.73; In -1.04 -0.71 3.22", "H's_wavenumbers_cm⁻¹": [3641, 828, 779], "trapped_electrons'_Kohn–Sham_level_eV": {"r²SCAN": -0.5, "HSE06": -1.15, "DD-PBE0": -1.88, "HISS": -1.69, "HSE06, relaxed": -1.4}, "formation_energy_eV": {"r²SCAN": 0.87, "HSE06": 0.67, "DD-PBE0": 0.33, "HISS": 0.47, "HSE06, relaxed": 0.62}, "of_which_the_images'_correction_in_r²SCAN_eV": 0.03, "relaxed_at_+1,_in_r²SCAN_at_the_lower_cutoff": {"over_the_form_given_at_+1_eV": 1.09, "film's_furthest_atom_from_its_first_place_Å": 1.86}}], "level_(+1/−1)_from_the_conduction_edge_eV": {"r²SCAN": 0.84, "HSE06": 0.63, "DD-PBE0": 0.3, "HISS": 0.34, "HSE06, relaxed": 0.6}, "that_level_with_each_form_at_−1_eV": {"searched as H⁻ on metal": {"r²SCAN": 1.09, "HSE06": 0.89, "DD-PBE0": 0.54, "HISS": 0.52, "HSE06, relaxed": 0.86}, "searched as a hydroxyl beside two trapped electrons": {"r²SCAN": 0.84, "HSE06": 0.63, "DD-PBE0": 0.3, "HISS": 0.34, "HSE06, relaxed": 0.6}}, "that_level_with_the_lower_forms_one_hop_away_eV": {"r²SCAN": 0.94, "HSE06": 0.76, "DD-PBE0": 0.43, "HISS": 0.52, "HSE06, relaxed": 0.72}, "stable_charge_at_the_conduction_edge,_before_any_hop": {"r²SCAN": "+1", "HSE06": "+1", "DD-PBE0": "+1", "HISS": "+1", "HSE06, relaxed": "+1"}, "those_methods_agree_on_it": true, "notes": ["At charge +1, it settled outside the places or the bonding that were searched, and the values are for where it went.", "At charge +1, the film doesn't go back once the defect is undone, but in r²SCAN stays 0.26 eV over where it began.", "In the second form at −1, the film doesn't go back once the defect is undone, but in r²SCAN stays 0.44 eV over where it began."], "note_on_the_runs": "A run of rough relaxations has up to four, with the time of all and the steps of the longest.", "run_times": ["rough r²SCAN relaxations of a search, in our DFT code, 60 runs (162 to 163 atoms): 69 to 2,044 s each on 4 vCPUs (AMD EPYC, Intel Xeon).", "relaxations with a learned potential, and not DFT, 2 runs (163 atoms): 6 to 8 s each on one shared H100.", "r²SCAN relaxation and single point, in our DFT code, 5 runs (162 to 163 atoms): 181 to 766 s each on 8 vCPUs (AMD EPYC, Intel Xeon).", "single points in HSE06, DD-PBE0, HISS, with the search for lower states, in our DFT code, 2 runs (163 atoms): 598 to 644 s each on 16 vCPUs (AMD EPYC).", "HSE06 relaxation and single point, in our DFT code, 2 runs (163 atoms): 482 to 776 s each on 16 vCPUs (Intel Xeon).", "r²SCAN force constants by finite differences, in our DFT code, 3 runs (163 atoms): 154 to 328 s each on 8 vCPUs (AMD EPYC).", "the molecule H₂ in each method, in our DFT code (2 atoms): 46 s on one H200.", "single points in HSE06, DD-PBE0, HISS, with the search for lower states, in our DFT code, 2 runs (162 to 163 atoms): 45 to 49 s each on one H100.", "HSE06 relaxation and single point, in our DFT code (163 atoms): 28 s on one H100.", "rough r²SCAN relaxations of a search, in our DFT code (162 atoms): 7 s on one H200.", "r²SCAN relaxation and single point, in our DFT code (162 atoms): 12 s on one H200.", "HSE06 relaxation and single point, in our DFT code (162 atoms): 19 s on one H200.", "single points in r²SCAN, HSE06, DD-PBE0, HISS, with the search for lower states, in our DFT code (162 atoms): 110 s on one H200.", "single points in HSE06, with the search for lower states, in our DFT code (162 atoms): 32 s on one H200."]}